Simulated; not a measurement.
{"formula": "K2PbGeO4", "space_group": "Pmn2_1", "property": "Bader charges", "method": {"name": "r²SCAN, with Bader's analysis of the density", "program": "our DFT code", "known_error": "In our tests on over 100 crystals, our DFT code's and VASP's mean charges of an element differed by 0.01 e in the median, and by about 0.3 e at most, in perchlorates, where our DFT code's match a calculation with all the electrons."}, "notes": ["A Bader charge is not an oxidation state: in a salt it's usually smaller, and in an alloy it also counts how the atoms share the space.", "Our own script averages the atoms' charges, and gives any maximum of the density on a bond between two like atoms of a non-metal or metalloid to those atoms.", "The values leave out spin–orbit coupling.", "The remaining notes are on the crystal's structure and ground state.", "The gap in r²SCAN is typically 20 to 30% too narrow, by our tests.", "With spin–orbit coupling a gap in r²SCAN is usually too narrow, so it needn't be nearer the real one than the gap without."], "structure": {"cell": {"a": 8.015, "b": 6.603, "c": 5.605}, "sites": [["K", "4b", 0.2408, 0.1852, 0], ["Pb", "2a", 0, 0.7091, 0.0036], ["Ge", "2a", 0, 0.3521, 0.5261], ["O", "2a", 0, 0.4152, 0.8376], ["O", "2a", 0, 0.5879, 0.3701], ["O", "4b", 0.1843, 0.216, 0.4763]], "relaxed_in": "r²SCAN", "starting_structure": "a calculated one from the Alexandria database"}, "values": {"mean_charges_e": {"K": 0.84, "Pb": 1.28, "Ge": 2.39, "O": -1.34}, "mean_basin_volumes_Å3": {"K": 20.0, "Pb": 27.6, "Ge": 8.7, "O": 18.0}}, "ground_state": {"method": "r²SCAN", "program": "our DFT code", "energy_above_hull_meV_per_atom": 31, "magnetic_order": "none"}, "run_times": {"this_property": ["Our DFT code, r²SCAN single point with Bader charges (16 atoms, 144 k-points): 59 s on 4 vCPUs (Intel Xeon)."]}}